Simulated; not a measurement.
{"formula": "ZnTa2N4", "space_group": "Fd-3m", "property": "elastic stiffness", "method": {"name": "r²SCAN, from the stresses under strains of about 1% with the atoms relaxed, at 0 K", "program": "dft", "known_error": "In our tests of r²SCAN on semiconductors and insulators without moments, the bulk modulus was typically 6% from the measured one (167 crystals), and the shear modulus 4%, mostly too high (57)."}, "notes": ["The constants are the independent ones, in Voigt's notation.", "The first three moduli are a polycrystal's, as Hill's means of Reuss's and Voigt's bounds, and they give the sound speeds and the Debye temperature. The hydrostatic bulk modulus is a single crystal's, in the limit of zero pressure. The minimum conductivity is Cahill's estimate of what vibrations alone would carry in the same solid fully disordered, at high temperature, and isn't the crystal's.", "An elastically stable crystal can still have unstable vibrations.", "The values leave out spin–orbit coupling."], "structure": {"origin_choice": 2, "cell": {"a": 8.728}, "sites": [["Zn", "8a", 0.125, 0.125, 0.125], ["Ta", "16d", 0.5, 0.5, 0.5], ["N", "32e", 0.2609, 0.2609, 0.2609]], "relaxed_in": "r²SCAN", "starting_structure": "a calculated one from the Alexandria database"}, "values": {"bulk_modulus_GPa": 223, "shear_modulus_GPa": 128, "young_modulus_GPa": 322, "poisson_ratio": 0.26, "elastically_stable": true, "elastic_constants_GPa": {"C11": 352, "C12": 158, "C44": 154}, "density_g_per_cm3": 9.66, "hydrostatic_bulk_modulus_GPa": 223, "bulk_modulus_bounds_GPa": [223, 223], "shear_modulus_bounds_GPa": [124, 131], "universal_anisotropy_index": 0.26, "bulk_over_shear_modulus": 1.74, "young_moduli_along_x_y_z_GPa": [254, 254, 254], "linear_compressibilities_along_x_y_z_per_TPa": [1.5, 1.5, 1.5], "longitudinal_sound_speed_km_per_s": 6.38, "transverse_sound_speed_km_per_s": 3.64, "mean_sound_speed_km_per_s": 4.04, "debye_temperature_K": 527, "minimum_lattice_thermal_conductivity_W_per_m_K": 1.5}, "ground_state": {"method": "r²SCAN", "program": "dft", "energy_above_hull_meV_per_atom": 30, "magnetic_order": "none"}, "notes_on_the_results": {"notes": ["The remaining notes are on the crystal's structure and ground state.", "At its size, the gap in r²SCAN is typically 20 to 40% too narrow, by our tests, and can be under half the real one."]}, "run_times": {"this_property": ["r²SCAN relaxation in a fixed cell for the elastic constants, 2 runs (14 atoms, 7×7×7 k-mesh, 3 steps): 11 to 12 s each on 16 vCPUs (AMD EPYC)."]}}